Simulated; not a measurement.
{"material": "amorphous SiO₂/largely crystalline HfO₂ with an oxide layer of 75% Sr and 25% Zr", "family": "dipole layers between amorphous silica and largely crystalline hafnia", "design": {"dopant": "Sr", "codopant": "Zr", "share": 25}, "added_cations_1e14_per_cm2": {"Sr": 5.44, "Zr": 1.81}, "method": "Learned potentials made this structure. NEP89 quenched the two films, and PET-MAD relaxed them, and then, with every mass set to 25 u, melted the middle of the stack at 5000 K, held it at 3200 K for 4.5 ps, cooled it to 1400 K in 9 ps and then to 100 K, and relaxed it. r²SCAN at 500 eV (PAW, Γ point, dipole correction) then relaxed it for up to 12 steps, towards 0.12 eV/Å. Atoms tagged 0 stayed where the potentials put them, and those tagged 2 moved as one body. The undoped stacks' and crystalline oxides' values were calculated beforehand in the DFT code, with the same PAW files. A threshold shift is the vacuum step of a blank, which is the same stack with a layer of HfO₂, less this stack's.", "check_against_measurements": "This method missed its check: for six elements, differences between mean shifts were 0.32 V off, where 0.25 was allowed and predicting no change gives 0.44. That supports a large change's direction, and not its size. The other quantities are unchecked. Measured with Sr alone, in other stacks: the most negative of five caps of unknown dose (Kirsch et al., Applied Physics Letters, 2008), whose shifts were 0.25 to 0.6 V in size (Sivasubramani et al., VLSI Symposium 2007). No measured shift was compared for Zr.", "limits": "There is no silicon channel, gate metal or fixed charge, and the layer was put at the interface by hand. The potentials have no explicit long-range electrostatics. PET-MAD's energies favour large dipoles more than r²SCAN's do, so it probably exaggerates differences between layers. The slab's free faces can set its gap. The melt's height is fixed by an assumed volume for each oxide, which the added thickness mostly repeats.", "note": "This is one small glass. Its step scatters from glass to glass by 0.6 to 1.2 V, depending on the layer, so only the mean of many is a prediction. A state's shares are as the DFT code divides it among the atoms, and another division would give other shares.", "zero_of_the_shifts": "The blank only adds HfO₂ to HfO₂, which should shift nothing, yet its vacuum step lies 0.26 ± 0.05 V from that of the stack with no layer, for an unknown cause. So the zero of these shifts is unsure by about that much, and those from the blank were mostly more negative than the measured ones.", "threshold_shift_of_all_cells_V": {"mean": -1.057, "standard_error": 0.075, "cells": 128, "mean_from_the_stack_with_no_layer": -0.793}, "r2SCAN": {"vacuum_step_hafnia_less_silica_eV": 0.223, "slab_gap_eV": 3.466, "highest_filled_state_shares": {"O": 0.93, "Si": 0.0, "Hf": 0.03, "Sr": 0.03, "Zr": 0.01}, "lowest_empty_state_shares": {"O": 0.65, "Si": 0.23, "Hf": 0.0, "Sr": 0.11, "Zr": 0.01}, "threshold_shift_V": -1.611, "largest_force_left_eV_per_angstrom": 0.077, "dopants": {"Sr": {"effective_coordination_number": 4.99, "oxygen_bond_angstrom": 2.503, "share_of_its_oxygens_on_Si": 0.41, "share_of_its_oxygens_on_Hf": 0.59}, "Zr": {"effective_coordination_number": 4.3, "oxygen_bond_angstrom": 2.009, "share_of_its_oxygens_on_Si": 0.11, "share_of_its_oxygens_on_Hf": 0.67}}, "Si_O_Si_bridges": 44, "oxygens_on_one_Si": 8, "O_O_bonds": 0}, "structure_from_the_learned_potentials": {"cell_angstrom": [10.5, 10.5, 29.0], "elements": "O O O Si O O Si Si O O O O O O Si O O Si Si O O O Si O O Si Si Si Si O O O Si Si O O O O O O O O O Si O Si O O O O O O Si Si Si O Si O Si O Si O O Si O Si Si O O O O O O O Hf O O O Hf O O O Hf O O O O Hf Hf Hf O Hf Hf Hf O Hf Hf O Hf O Hf Hf O O O Hf Hf O O O O O Hf O O O Hf O O O Hf Hf O Hf O Hf Hf O O O O O O O O O Hf O O O O O O O O Sr Zr Zr Sr Sr Sr O Sr O O O Sr O O O O O", "tags": "001010111011001110000110000011110101011110001100110011000111111100001100212122211211121222112121112111212212211112122212222121111112221122221212111111111111111111", "positions_angstrom": [[1.993, 1.491, 8.76], [4.124, 2.274, 7.363], [2.602, 8.017, 11.742], [9.264, 4.665, 5.839], [5.57, 0.852, 9.699], [5.684, 2.677, 5.332], [4.726, 10.018, 9.409], [2.877, 5.072, 10.203], [6.375, 1.297, 12.185], [8.797, 4.752, 7.393], [7.863, 7.933, 12.237], [1.52, 5.757, 9.528], [2.145, 7.383, 7.823], [10.11, 0.345, 8.515], [5.898, 4.896, 10.192], [10.455, 8.977, 12.253], [2.972, 3.486, 9.77], [0.971, 0.713, 7.753], [4.201, 2.12, 5.757], [4.209, 0.537, 5.395], [8.827, 8.846, 5.848], [4.394, 5.536, 9.899], [8.599, 0.013, 9.132], [0.707, 1.694, 6.47], [6.186, 9.282, 5.828], [2.077, 8.446, 6.59], [9.853, 7.606, 6.158], [4.667, 9.713, 6.216], [5.194, 10.04, 15.496], [5.095, 8.002, 12.332], [8.007, 1.978, 14.254], [6.002, 3.294, 10.612], [0.854, 7.152, 8.788], [6.513, 1.745, 10.645], [7.365, 2.613, 7.462], [6.644, 4.873, 8.763], [4.688, 10.034, 7.804], [5.013, 8.438, 9.841], [0.507, 6.494, 12.076], [0.68, 8.185, 9.979], [3.609, 10.087, 10.665], [10.065, 7.369, 7.785], [2.804, 2.816, 5.184], [7.881, 3.848, 8.38], [6.487, 5.858, 11.356], [7.307, 0.814, 13.428], [1.689, 9.894, 7.195], [1.978, 3.761, 7.461], [0.543, 3.952, 12.772], [6.411, 6.59, 13.987], [3.549, 8.567, 5.915], [7.71, 10.076, 7.852], [4.056, 8.574, 11.216], [1.392, 5.305, 12.777], [2.926, 2.761, 8.33], [8.186, 3.61, 5.166], [1.425, 3.113, 6.076], [8.728, 9.339, 10.236], [8.853, 9.143, 11.853], [8.501, 10.453, 12.706], [6.491, 7.059, 12.475], [7.998, 1.245, 10.041], [3.795, 9.587, 14.859], [0.983, 7.932, 11.55], [9.304, 6.249, 5.422], [7.235, 2.443, 5.84], [7.643, 9.903, 6.241], [7.726, 0.898, 5.55], [8.799, 3.59, 9.639], [2.697, 5.084, 11.804], [0.268, 4.088, 5.505], [0.856, 7.983, 5.607], [8.284, 4.864, 23.782], [9.374, 8.332, 20.114], [1.74, 3.111, 23.406], [1.353, 3.03, 18.202], [8.282, 1.364, 23.778], [0.268, 10.112, 22.02], [9.655, 8.361, 22.307], [4.113, 1.373, 20.177], [6.841, 8.29, 19.865], [0.266, 3.113, 22.019], [5.372, 8.394, 18.43], [9.233, 10.094, 18.194], [3.88, 2.901, 18.124], [2.991, 10.119, 21.823], [4.116, 8.349, 20.189], [1.741, 10.112, 23.408], [1.741, 6.61, 23.402], [6.991, 6.611, 23.41], [4.304, 4.83, 16.391], [2.69, 3.033, 19.783], [4.407, 8.364, 22.304], [2.681, 10.088, 19.726], [3.035, 8.364, 23.774], [7.951, 10.106, 19.746], [7.964, 6.574, 19.642], [6.826, 4.88, 19.826], [6.988, 3.111, 23.406], [1.579, 1.32, 19.985], [7.882, 3.136, 19.688], [0.131, 4.828, 18.511], [0.592, 1.362, 23.834], [9.299, 6.564, 18.069], [3.035, 4.861, 23.772], [9.654, 1.362, 22.307], [0.079, 1.337, 18.419], [5.844, 8.365, 23.834], [5.517, 3.11, 22.016], [4.035, 10.056, 18.263], [9.34, 1.357, 20.134], [1.601, 4.879, 19.895], [5.297, 1.299, 18.456], [2.993, 6.613, 21.818], [1.292, 6.644, 18.005], [5.519, 6.613, 22.02], [4.402, 1.361, 22.306], [0.594, 4.864, 23.832], [9.372, 4.899, 20.162], [8.242, 10.112, 21.823], [6.99, 10.112, 23.406], [9.653, 4.862, 22.307], [8.285, 8.362, 23.78], [5.296, 4.892, 18.256], [0.594, 8.359, 23.833], [2.734, 6.654, 19.658], [0.107, 8.42, 18.387], [5.27, 0.928, 16.354], [0.132, 8.378, 16.249], [1.311, 10.141, 18.103], [6.594, 10.166, 18.221], [8.241, 6.612, 21.824], [0.269, 6.611, 22.012], [5.843, 4.862, 23.831], [6.815, 1.4, 19.927], [1.572, 8.347, 19.873], [4.406, 4.862, 22.302], [5.841, 1.361, 23.833], [2.988, 3.107, 21.819], [3.034, 1.363, 23.782], [4.134, 4.834, 20.0], [8.239, 3.115, 21.822], [9.5, 5.855, 15.028], [5.521, 10.113, 22.014], [4.052, 6.778, 18.159], [10.036, 3.277, 14.877], [2.7, 3.556, 16.499], [0.607, 6.496, 15.729], [7.795, 7.302, 15.875], [0.053, 2.791, 10.701], [7.85, 1.198, 16.513], [9.256, 3.18, 18.19], [4.254, 6.963, 14.96], [6.451, 3.074, 18.041], [10.292, 1.377, 16.434], [6.493, 10.28, 14.419], [1.656, 10.491, 15.624], [1.934, 5.966, 14.19], [2.276, 2.327, 15.174], [5.667, 8.651, 16.309], [6.563, 6.554, 17.943], [0.901, 4.632, 16.48]]}, "structure_after_r2SCAN": {"cell_angstrom": [10.5, 10.5, 29.0], "elements": "O O O Si O O Si Si O O O O O O Si O O Si Si O O O Si O O Si Si Si Si O O O Si Si O O O O O O O O O Si O Si O O O O O O Si Si Si O Si O Si O Si O O Si O Si Si O O O O O O O Hf O O O Hf O O O Hf O O O O Hf Hf Hf O Hf Hf Hf O Hf Hf O Hf O Hf Hf O O O Hf Hf O O O O O Hf O O O Hf O O O Hf Hf O Hf O Hf Hf O O O O O O O O O Hf O O O O O O O O Sr Zr Zr Sr Sr Sr O Sr O O O Sr O O O O O", "tags": "001010111011001110000110000011110101011110001100110011000111111100001100212122211211121222112121112111212212211112122212222121111112221122221212111111111111111111", "positions_angstrom": [[1.993, 1.491, 8.76], [4.124, 2.274, 7.363], [2.598, 8.007, 11.727], [9.264, 4.665, 5.839], [5.538, 0.868, 9.656], [5.684, 2.677, 5.332], [4.714, 10.015, 9.412], [2.872, 5.067, 10.197], [6.311, 1.218, 12.143], [8.797, 4.752, 7.393], [7.862, 7.869, 12.216], [1.517, 5.751, 9.511], [2.145, 7.383, 7.823], [10.11, 0.345, 8.515], [5.888, 4.878, 10.172], [10.433, 8.932, 12.256], [2.96, 3.478, 9.767], [0.971, 0.713, 7.753], [4.201, 2.12, 5.757], [4.209, 0.537, 5.395], [8.827, 8.846, 5.848], [4.386, 5.515, 9.87], [8.598, 0.009, 9.139], [0.707, 1.694, 6.47], [6.186, 9.282, 5.828], [2.077, 8.446, 6.59], [9.853, 7.606, 6.158], [4.667, 9.713, 6.216], [5.065, 9.832, 15.404], [5.106, 7.972, 12.302], [7.849, 1.872, 14.26], [6.001, 3.28, 10.6], [0.854, 7.152, 8.788], [6.488, 1.725, 10.632], [7.365, 2.613, 7.462], [6.636, 4.859, 8.744], [4.688, 10.034, 7.804], [4.993, 8.438, 9.829], [0.501, 6.458, 12.032], [0.691, 8.188, 9.974], [3.611, 10.094, 10.676], [10.065, 7.369, 7.785], [2.804, 2.816, 5.184], [7.881, 3.848, 8.38], [6.48, 5.835, 11.322], [7.197, 0.705, 13.411], [1.689, 9.894, 7.195], [1.978, 3.761, 7.461], [0.522, 3.902, 12.712], [6.377, 6.48, 13.946], [3.549, 8.567, 5.915], [7.71, 10.076, 7.852], [4.057, 8.576, 11.228], [1.358, 5.257, 12.753], [2.926, 2.761, 8.33], [8.186, 3.61, 5.166], [1.425, 3.113, 6.076], [8.732, 9.332, 10.235], [8.83, 9.099, 11.852], [8.445, 10.395, 12.704], [6.48, 7.012, 12.463], [7.97, 1.232, 10.026], [3.68, 9.373, 14.739], [0.978, 7.907, 11.548], [9.304, 6.249, 5.422], [7.235, 2.443, 5.84], [7.643, 9.903, 6.241], [7.726, 0.898, 5.55], [8.804, 3.563, 9.623], [2.687, 5.073, 11.792], [0.268, 4.088, 5.505], [0.856, 7.983, 5.607], [8.088, 4.607, 23.707], [9.188, 8.074, 20.038], [1.544, 2.854, 23.331], [1.189, 2.781, 18.118], [8.086, 1.107, 23.703], [0.072, 9.855, 21.946], [9.459, 8.104, 22.232], [3.925, 1.112, 20.098], [6.661, 8.038, 19.793], [0.07, 2.856, 21.944], [5.207, 8.155, 18.362], [9.069, 9.848, 18.13], [3.717, 2.648, 18.053], [2.795, 9.862, 21.748], [3.939, 8.1, 20.099], [1.545, 9.855, 23.333], [1.545, 6.353, 23.327], [6.795, 6.354, 23.335], [4.171, 4.564, 16.306], [2.512, 2.781, 19.71], [4.211, 8.107, 22.229], [2.512, 9.841, 19.654], [2.839, 8.107, 23.699], [7.776, 9.86, 19.679], [7.792, 6.325, 19.572], [6.642, 4.636, 19.75], [6.791, 2.854, 23.332], [1.392, 1.07, 19.909], [7.712, 2.889, 19.621], [-0.039, 4.57, 18.439], [0.396, 1.106, 23.759], [9.139, 6.312, 17.998], [2.839, 4.604, 23.698], [9.458, 1.105, 22.232], [-0.087, 1.085, 18.348], [5.648, 8.108, 23.76], [5.321, 2.854, 21.941], [3.864, 9.805, 18.178], [9.156, 1.118, 20.052], [1.422, 4.632, 19.81], [5.122, 1.048, 18.396], [2.797, 6.356, 21.743], [1.129, 6.411, 17.937], [5.323, 6.356, 21.945], [4.206, 1.104, 22.232], [0.398, 4.608, 23.757], [9.188, 4.64, 20.078], [8.046, 9.855, 21.748], [6.794, 9.855, 23.332], [9.457, 4.605, 22.232], [8.089, 8.105, 23.705], [5.144, 4.648, 18.197], [0.398, 8.102, 23.758], [2.563, 6.408, 19.579], [-0.064, 8.183, 18.345], [5.11, 0.704, 16.281], [-0.067, 8.148, 16.196], [1.15, 9.891, 18.028], [6.424, 9.92, 18.157], [8.045, 6.355, 21.749], [0.073, 6.354, 21.938], [5.646, 4.605, 23.756], [6.633, 1.156, 19.857], [1.395, 8.102, 19.812], [4.21, 4.605, 22.227], [5.645, 1.104, 23.758], [2.792, 2.85, 21.744], [2.837, 1.106, 23.707], [3.952, 4.588, 19.916], [8.043, 2.858, 21.748], [9.417, 5.65, 14.957], [5.325, 9.856, 21.939], [3.885, 6.532, 18.066], [9.965, 3.062, 14.795], [2.563, 3.309, 16.424], [0.498, 6.295, 15.709], [7.747, 7.131, 15.868], [0.132, 2.808, 10.65], [7.691, 1.057, 16.493], [9.086, 2.928, 18.106], [4.206, 6.718, 14.976], [6.293, 2.829, 17.972], [10.137, 1.129, 16.353], [6.368, 10.126, 14.327], [1.524, 10.256, 15.575], [1.876, 5.881, 14.173], [2.093, 2.113, 15.074], [5.547, 8.452, 16.218], [6.403, 6.316, 17.858], [0.787, 4.399, 16.398]]}, "run_times": ["melt and quench of 2 cells with the learned potential PET-MAD, 64 runs (162 atoms): 3,407 to 6,170 s each on 4 vCPUs (AMD EPYC).", "r²SCAN relaxation, 128 runs (162 atoms): 111 to 1,262 s each on 16 vCPUs (AMD EPYC, Intel Xeon).", "HSE06 single point, 4 runs (162 atoms): 439 to 702 s each on 16 vCPUs (AMD EPYC)."]}